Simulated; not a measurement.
{"subject": "Ge with Tl on 0.781% of the Ge sites (3.4×10²⁰ cm⁻³)", "series": ["Dopants on 0.781% of the Ge sites of Ge (3.4×10²⁰ cm⁻³)", "Tl in Ge"], "host": {"name": "Ge", "space_group": "Fd-3m", "conventional_vectors_ang": {"a": [5.676, 0.0, 0.0], "b": [0.0, 5.676, 0.0], "c": [0.0, 0.0, 5.676]}, "about": "Its lattice was relaxed beforehand in our DFT code, with r²SCAN. Its conduction edge is taken at L, whose valleys hold nearly all of its electrons, though at this lattice most of these methods put the valley at Γ a little lower.", "conduction_edge_at": "L", "valence_edge_at": "Γ"}, "cell": {"about": "One neutral dopant in a periodic cell with the undoped lattice, so the dopants form an ordered array, all of them substitutional, with no pairs, clusters or compensating defects. It doesn't show whether so much can be dissolved, or how much of it would be active in a real sample. In particular, one neutral dopant can't form a negative DX centre by taking another's electron.", "formula": "Ge127Tl", "nearest_dopants_apart_ang": 16.1, "vectors_ang": [[0.0, 11.353, 11.353], [11.353, 0.0, 11.353], [11.353, 11.353, 0.0]]}, "structure": {"method": "r²SCAN in VASP 6.6.1 (our patched build), on a k-mesh of 3×3×3, through Γ, with our own optimiser. PBEsol first relaxed 6 starts with no symmetry in a cell of 64 atoms: the dopant on its site, with its neighbours moved out or in, with a bond broken in either of two ways, and shaken. r²SCAN then relaxed the lowest few there, each with the symmetry that it nearly had, and the best once more with no symmetry and a bond stretched. The lowest, and up to three others that might be lower at this concentration, were then relaxed in this cell. A form with less symmetry is taken only if it's lower by about 0.03 eV. In r²SCAN, a dopant whose valence differs from the replaced atom's began with a moment, and unless one is given lost it, or was lower without it. A hybrid's own relaxation, which wasn't run, might trap a carrier that this leaves free.", "site": "Ge site, beside 4 Ge", "point_group": "-43m", "keeps_the_site's_symmetry": true, "dopant's_move_ang": 0.0, "bonds_ang": ["Ge 2.581", "Ge 2.581", "Ge 2.581", "Ge 2.581"], "the_replaced_atom's_bonds_ang": ["Ge 2.458", "Ge 2.458", "Ge 2.458", "Ge 2.458"], "atoms_near_the_dopant_ang": ["Tl 0.000 0.000 0.000", "Ge -1.490 1.490 1.490", "Ge 1.490 -1.490 1.490", "Ge -1.490 -1.490 -1.490", "Ge 1.490 1.490 -1.490", "Ge 2.857 2.857 -0.016", "Ge -2.857 -2.857 -0.016", "Ge 2.857 -0.016 2.857", "Ge 0.016 -2.857 2.857", "Ge -2.857 -0.016 -2.857", "Ge 0.016 2.857 -2.857", "Ge -0.016 2.857 2.857", "Ge -2.857 0.016 2.857", "Ge -2.857 2.857 0.016", "Ge -0.016 -2.857 -2.857", "Ge 2.857 0.016 -2.857", "Ge 2.857 -2.857 0.016"]}, "lattice_strain": {"method": "r²SCAN in VASP 6.6.1 (our patched build): the doped cell's stress, less the undoped cell's and corrected for the plane waves' cutoff and the forces left on its atoms, over the host's stiffness. This is the strain that would free the cell, to first order, averaged over the dopant's orientations. It includes the free carriers' own effect. The bands below are at the undoped lattice, and the gap's further change is the undoped host's under this strain, in r²SCAN.", "known_error": "Against measured lattices, for 17 dopants in Si, Ge, diamond, GaAs, GaSb and two oxides, the median error in the strain over the dopants' density was 0.25 Å³, or 9%, with every sign right, which passed our check. In those oxides, Nb's in SrTiO₃ was 1% too large, and Sn's in In₂O₃ 37% too small. It has no layered host.", "mean_linear_strain_percent": 0.151, "linear_strain_over_the_dopants'_density_ang3": 4.41, "gap's_further_change_eV": -0.015}, "bands": {"method": "Each method is a self-consistent run in VASP 6.6.1 (our patched build) on the structure above, with a Gaussian smearing of 0.08 eV and no spin–orbit coupling. Our own script unfolds its orbitals by projecting them on the host's Bloch states. A doped cell's band edge is where most of the weight of the host's edge state has gone, so the dopant's own states may lie in the gap beyond it. Where the dopant splits degenerate states, an edge or valley is the mean of those that fold onto one k-point of the cell. Changes are from the same cell with no dopant, and an edge's own shift is against the mean potential at the cores of the host's atoms beyond the dopant's neighbours. A share on an atom is that of the weight within all the atoms' spheres. Carriers count as free where over half of their orbital (or 35%, if that gives a whole number of them) lies on the host's few states nearest the edge, or nearly all on its nearest dozen, and the edge itself holds some. Two filled orbitals that share one such state evenly count as one. The plane waves reach 330 eV, with the PAW files Ge_GW and Tl_d_GW. The undoped host's Fermi surface for that many carriers comes from fine k-meshes of its primitive cell, in the same method, at 0 K, and gives the rigid bands' values. The unfolded band's shift and slope at 4 pairs of k-points then give the values with the dopant, and those with the same carriers in a uniform background in its place. Those points lie away from the array's Bragg planes, on HSE06's surface for the nearest of 0.5, 1, 2 or 3 carriers in the cell. An ordered array also slows an orbital just by mixing in the host's states that it folds nearby, as a random alloy wouldn't. So the slope is divided by that which the same mixture of up to 14 of the nearest would have in the rigid bands. The Fermi level and the edges keep the array's repulsion between those states, except among nearly level ones, whose mean is taken. The optical mass is ne²/ε₀ωp², with ωp unscreened, so a measured plasma edge lies lower by about √ε∞. It has no enhancement by phonons. None of these functionals has the carriers' dynamical screening, which narrows a real doped crystal's gap, and only the hybrid has part of their exchange. The absorption edge is the lowest vertical transition that the carriers don't block, whether or not it's allowed, with no excitons or band tails. The band that holds no carriers is taken to shift as its edge does. The array folds host states near the valence edge onto each other, and the dopant's self-consistent potential mixes them. The scattering potential is the root-mean-square matrix element between those that first become nearly level, about 0.28 eV from the edge and 0.48 Å⁻¹ apart, times the cell's volume. Where a second band is nearly level at the same wavevector, the mean includes the element with it too, which may be zero by symmetry. In the Born approximation the rate of scattering between them goes as its square. It isn't a mobility, and says nothing of scattering between other states. It's left out where the dopant mixes them strongly with further levels.", "known_error": "The masses missed our check against measured plasma energies: for 10 pairs of host and dopant, HSE06's median error was 32%, and the meta-GGAs' 19 to 34%. In HSE06, Mo in In₂O₃ got no mass, and counts as a miss. P in Ge was within 1%, Sn in In₂O₃ about 10% too light, C in GaAs 45% too heavy, and Nb in SrTiO₃ 65% too light. Two labs' masses for Al in ZnO themselves differ by a factor of 1.8. The rise of the absorption edge, or of the Fermi level over the valence edge, missed our check: for 10 donors in oxides and GaN, HSE06's was always above the measured one, by a median of 0.24 eV, or 82%, and the meta-GGAs' by 0.23 to 0.29 eV. It had the right order in 39 of the 41 pairs of one lab's samples that differ by over 0.05 eV. The gap's narrowing by carriers missed our check: for Si in β-Ga₂O₃ and Zn in GaAs, HSE06 gave only about 12% of that inferred from measurements, and the meta-GGAs about 5%. In our tests on F in ZnO and Al in Si, a cutoff of 620 eV with finer grids moved the meta-GGAs' change of gap, Fermi level and mass by at most 1%. For Al in 54 atoms of Si, a finer k-mesh moved HSE06's by 3%, 1% and under 1%. The array's shape matters. For 147 dopants in two shapes of cell, scaled to one concentration, r²SCAN's change of gap differed by a median of 0.012 eV (28% of it), and for one in ten by over 0.04 eV, or more than its own size. Between two shapes of cell, for 120 donors and acceptors in r²SCAN, the dopant's effect on the Fermi level differed by a median of 0.006 eV (2% of its depth), and for one in ten by over 0.04 eV (9%). Its effect on the mass differed by under 4% of the mass for nine in ten.", "r²SCAN, a meta-GGA": {"k_mesh": "5×5×5, through Γ", "spin": "It was run without spin.", "outcome": "Each dopant gives 1 free hole to the host's valence band, or 3.4×10²⁰ cm⁻³.", "undoped_gap_eV": 0.448, "gap_change_eV": -0.079, "conduction_edge": {"shift_eV": 0.024, "weight_kept_percent": 98, "on_the_dopant_percent": 0.3, "split_between": [{"shift_eV": 0.015, "weight_percent": 74}, {"shift_eV": 0.07, "weight_percent": 20}]}, "valence_edge": {"shift_eV": 0.103, "weight_kept_percent": 90, "on_the_dopant_percent": 3.4, "split_between": [{"shift_eV": -0.523, "weight_percent": 9}, {"shift_eV": 0.103, "weight_percent": 90}]}, "next_valleys": [{"band": "conduction", "at": "Γ", "from_the_edge_when_undoped_eV": -0.062, "change_eV": -0.001}, {"band": "conduction", "at": "0.81 of the way from Γ to X", "from_the_edge_when_undoped_eV": 0.346, "change_eV": 0.0}], "free_holes": {"with_the_dopant": {"fermi_level_below_the_valence_edge_eV": 0.206, "fermi_level_below_the_conduction_edge_eV": 0.576, "optical_mass_in_electron_masses": 0.27, "unscreened_plasma_energy_eV": 1.32}, "undoped_in_a_uniform_background": {"gap_change_eV": 0.004, "fermi_level_below_the_valence_edge_eV": 0.214, "absorption_edge's_rise_eV": 0.396, "optical_mass_in_electron_masses": 0.261, "unscreened_plasma_energy_eV": 1.34}, "undoped_with_rigid_bands": {"fermi_level_below_the_valence_edge_eV": 0.214, "absorption_edge's_rise_eV": 0.398, "optical_mass_in_electron_masses": 0.26, "unscreened_plasma_energy_eV": 1.35, "states_at_the_fermi_level_per_eV_cm3": 2.6e+21}, "rigid_bands'_change_with_spin_orbit_coupling": {"fermi_level's_depth_eV": 0.088, "optical_mass_percent": 20}}, "band_at_the_fermi_surface": {"slope_over_the_undoped_band's": 0.96, "at_each_pair_of_k_points": [0.97, 0.96, 0.96, 0.96], "with_only_the_seven_nearest_put_down_to_the_array": 0.96, "with_the_array's_own_slowing": 0.89, "weight_kept_percent": 84, "on_the_dopant_percent": 4.0, "mostly_in_its_shell": "p", "on_the_replaced_atom_when_undoped_percent": 0.8}, "scattering_potential_for_holes_eV_ang3": 100.0, "notes": ["It's given no absorption edge with the dopant, since the conduction band wasn't followed at that transition's k-point.", "In this method the undoped conduction band has another state 0.06 eV further into the gap than the edge that is followed, and so a narrower gap than is given."]}, "TASK, a meta-GGA made for band gaps": {"k_mesh": "5×5×5, through Γ", "spin": "It was run without spin.", "outcome": "Each dopant gives 1 free hole to the host's valence band, or 3.4×10²⁰ cm⁻³.", "undoped_gap_eV": 0.785, "gap_change_eV": -0.09, "conduction_edge": {"shift_eV": 0.025, "weight_kept_percent": 97, "on_the_dopant_percent": 0.3, "split_between": [{"shift_eV": 0.016, "weight_percent": 74}, {"shift_eV": 0.067, "weight_percent": 21}]}, "valence_edge": {"shift_eV": 0.115, "weight_kept_percent": 90, "on_the_dopant_percent": 3.5, "split_between": [{"shift_eV": -0.578, "weight_percent": 9}, {"shift_eV": 0.115, "weight_percent": 90}]}, "next_valleys": [{"band": "conduction", "at": "Γ", "from_the_edge_when_undoped_eV": -0.077, "change_eV": -0.001}, {"band": "conduction", "at": "0.81 of the way from Γ to X", "from_the_edge_when_undoped_eV": 0.439, "change_eV": -0.001}], "free_holes": {"with_the_dopant": {"fermi_level_below_the_valence_edge_eV": 0.224, "fermi_level_below_the_conduction_edge_eV": 0.919, "optical_mass_in_electron_masses": 0.254, "unscreened_plasma_energy_eV": 1.36}, "undoped_in_a_uniform_background": {"gap_change_eV": 0.004, "fermi_level_below_the_valence_edge_eV": 0.235, "absorption_edge's_rise_eV": 0.423, "optical_mass_in_electron_masses": 0.244, "unscreened_plasma_energy_eV": 1.39}, "undoped_with_rigid_bands": {"fermi_level_below_the_valence_edge_eV": 0.235, "absorption_edge's_rise_eV": 0.424, "optical_mass_in_electron_masses": 0.243, "unscreened_plasma_energy_eV": 1.39, "states_at_the_fermi_level_per_eV_cm3": 2.3e+21}}, "band_at_the_fermi_surface": {"slope_over_the_undoped_band's": 0.96, "at_each_pair_of_k_points": [0.96, 0.96, 0.95, 0.95], "with_only_the_seven_nearest_put_down_to_the_array": 0.95, "with_the_array's_own_slowing": 0.88, "weight_kept_percent": 83, "on_the_dopant_percent": 4.3, "mostly_in_its_shell": "p", "on_the_replaced_atom_when_undoped_percent": 0.8}, "scattering_potential_for_holes_eV_ang3": 100.0, "notes": ["It's given no absorption edge with the dopant, since the conduction band wasn't followed at that transition's k-point.", "In this method the undoped conduction band has another state 0.08 eV further into the gap than the edge that is followed, and so a narrower gap than is given."]}, "LAK, a meta-GGA made for gaps and bonding": {"k_mesh": "5×5×5, through Γ", "spin": "It was run without spin.", "outcome": "Each dopant gives 1 free hole to the host's valence band, or 3.4×10²⁰ cm⁻³.", "undoped_gap_eV": 0.754, "gap_change_eV": -0.097, "conduction_edge": {"shift_eV": 0.023, "weight_kept_percent": 98, "on_the_dopant_percent": 0.2, "split_between": [{"shift_eV": 0.015, "weight_percent": 86}, {"shift_eV": 0.089, "weight_percent": 11}]}, "valence_edge": {"shift_eV": 0.12, "weight_kept_percent": 87, "on_the_dopant_percent": 4.0, "split_between": [{"shift_eV": -0.486, "weight_percent": 11}, {"shift_eV": 0.12, "weight_percent": 87}]}, "next_valleys": [{"band": "conduction", "at": "Γ", "from_the_edge_when_undoped_eV": 0.032, "change_eV": -0.005}, {"band": "conduction", "at": "0.81 of the way from Γ to X", "from_the_edge_when_undoped_eV": 0.3, "change_eV": 0.002}], "free_holes": {"with_the_dopant": {"fermi_level_below_the_valence_edge_eV": 0.198, "fermi_level_below_the_conduction_edge_eV": 0.855, "optical_mass_in_electron_masses": 0.288, "unscreened_plasma_energy_eV": 1.28}, "undoped_in_a_uniform_background": {"gap_change_eV": 0.002, "fermi_level_below_the_valence_edge_eV": 0.208, "absorption_edge's_rise_eV": 0.371, "optical_mass_in_electron_masses": 0.273, "unscreened_plasma_energy_eV": 1.31}, "undoped_with_rigid_bands": {"fermi_level_below_the_valence_edge_eV": 0.209, "absorption_edge's_rise_eV": 0.375, "optical_mass_in_electron_masses": 0.272, "unscreened_plasma_energy_eV": 1.32, "states_at_the_fermi_level_per_eV_cm3": 2.6e+21}}, "band_at_the_fermi_surface": {"slope_over_the_undoped_band's": 0.95, "at_each_pair_of_k_points": [0.95, 0.95, 0.94, 0.94], "with_only_the_seven_nearest_put_down_to_the_array": 0.94, "with_the_array's_own_slowing": 0.85, "weight_kept_percent": 80, "on_the_dopant_percent": 4.9, "mostly_in_its_shell": "p", "on_the_replaced_atom_when_undoped_percent": 0.8}, "notes": ["It's given no absorption edge with the dopant, since the conduction band wasn't followed at that transition's k-point."]}, "no_result": {"HSE06": "It wasn't run in this cell."}, "agreement": "The methods agree on the number of free carriers. At the undoped lattice the gap narrows in r²SCAN, TASK and LAK. Against the rigid bands', the optical mass changes by no more than 8% in r²SCAN, TASK and LAK."}, "run_times": ["PBEsol relaxation of a doped cell in VASP, 6 runs (64 atoms): 193 to 387 s each on 8 vCPUs (AMD EPYC).", "r²SCAN relaxation of a doped cell in VASP (64 atoms): 318 s on 16 vCPUs (Intel Xeon).", "r²SCAN relaxation of a doped cell in VASP, 2 runs (64 to 128 atoms): 794 to 1,108 s each on 32 vCPUs (Intel Xeon).", "r²SCAN bands of the doped cell in VASP (128 atoms): 1,353 s on 32 vCPUs (AMD EPYC).", "r²SCAN stress of the doped cell in VASP (128 atoms): 1,607 s on 32 vCPUs (AMD EPYC).", "r²SCAN stress of the undoped cell in VASP (128 atoms): 1,614 s on 32 vCPUs (Intel Xeon).", "r²SCAN bands of the undoped cell in VASP (128 atoms): 1,005 s on 32 vCPUs (Intel Xeon).", "r²SCAN bands of the undoped cell with carriers in a uniform background in VASP (128 atoms): 1,754 s on 32 vCPUs (AMD EPYC).", "TASK bands of the doped cell in VASP (128 atoms): 1,760 s on 32 vCPUs (Intel Xeon).", "TASK bands of the undoped cell in VASP (128 atoms): 1,627 s on 32 vCPUs (AMD EPYC).", "TASK bands of the undoped cell with carriers in a uniform background in VASP (128 atoms): 1,844 s on 32 vCPUs (Intel Xeon).", "LAK bands of the doped cell in VASP (128 atoms): 1,830 s on 32 vCPUs (AMD EPYC).", "LAK bands of the undoped cell in VASP (128 atoms): 2,562 s on 32 vCPUs (AMD EPYC).", "LAK bands of the undoped cell with carriers in a uniform background in VASP (128 atoms): 1,903 s on 32 vCPUs (AMD EPYC)."]}